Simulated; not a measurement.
{"formula": "Sr7H12Br2", "space_group": "P-6", "property": "infrared spectrum", "method": {"name": "r²SCAN, from the harmonic vibrations at Γ and the Born charges", "program": "dft", "known_error": "In our tests of r²SCAN on 200 measured infrared and Raman lines of 41 crystals, half of the frequencies were within 1.6% and nine in ten within 7%, soft ones worst, but no intensity was compared with a measurement."}, "notes": ["By symmetry, the optical modes are 12A′ + 6E″, seen in Raman spectra alone; 8A″, seen in infrared spectra alone; and 14E′, seen in both Raman and infrared spectra.", "Only a few kinds of bond are examined in naming a mode's motion, so it may also stretch others.", "The lines are at their harmonic, transverse frequencies. Stability away from Γ wasn't calculated. Intensities are areas, averaged over directions and for a mole of the formula as it's written. A relative one has the largest as 100, and is null where symmetry forbids the line. Brackets give the direction of the field that is absorbed. Only the main shares of the kinetic energy are given.", "The remaining notes are on the crystal's structure and ground state.", "The gap in r²SCAN is typically 20 to 30% too narrow, by our tests."], "values": {"infrared_active_lines": 22, "strongest_line_cm-1": 696, "its_intensity_km_per_mol": 9499, "total_intensity_km_per_mol": 36652, "highest_polar_longitudinal_frequency_cm-1": 1064, "lines": [{"frequency_cm-1": 68, "symmetry": "A″ (∥ c)", "relative_intensity": 0, "raman_active": false, "kinetic_energy": "Sr 91%"}, {"frequency_cm-1": 83, "symmetry": "E′ (⊥ c)", "relative_intensity": 0, "raman_active": true, "kinetic_energy": "Sr 55%, Br 45%"}, {"frequency_cm-1": 83, "symmetry": "A′", "relative_intensity": null, "raman_active": true, "kinetic_energy": "Sr 99%"}, {"frequency_cm-1": 88, "symmetry": "E″", "relative_intensity": null, "raman_active": true, "kinetic_energy": "Sr 99%"}, {"frequency_cm-1": 92, "symmetry": "A″ (∥ c)", "relative_intensity": 0, "raman_active": false, "kinetic_energy": "Br 68%, Sr 32%"}, {"frequency_cm-1": 92, "symmetry": "E′ (⊥ c)", "relative_intensity": 0, "raman_active": true, "kinetic_energy": "Sr 58%, Br 42%"}, {"frequency_cm-1": 99, "symmetry": "A′", "relative_intensity": null, "raman_active": true, "kinetic_energy": "Sr 100%"}, {"frequency_cm-1": 103, "symmetry": "E″", "relative_intensity": null, "raman_active": true, "kinetic_energy": "Sr 99%"}, {"frequency_cm-1": 110, "symmetry": "E′ (⊥ c)", "relative_intensity": 1, "raman_active": true, "kinetic_energy": "Br 59%, Sr 41%"}, {"frequency_cm-1": 117, "symmetry": "A″ (∥ c)", "relative_intensity": 0, "raman_active": false, "kinetic_energy": "Br 58%, Sr 42%"}, {"frequency_cm-1": 123, "symmetry": "E′ (⊥ c)", "relative_intensity": 0, "raman_active": true, "kinetic_energy": "Sr 84%, Br 16%"}, {"frequency_cm-1": 127, "symmetry": "A″ (∥ c)", "relative_intensity": 0, "raman_active": false, "kinetic_energy": "Sr 54%, Br 46%"}, {"frequency_cm-1": 144, "symmetry": "A′", "relative_intensity": null, "raman_active": true, "kinetic_energy": "Sr 99%"}, {"frequency_cm-1": 147, "symmetry": "E′ (⊥ c)", "relative_intensity": 0, "raman_active": true, "kinetic_energy": "Sr 89%"}, {"frequency_cm-1": 155, "symmetry": "A′", "relative_intensity": null, "raman_active": true, "kinetic_energy": "Sr 99%"}, {"frequency_cm-1": 157, "symmetry": "E′ (⊥ c)", "relative_intensity": 0, "raman_active": true, "kinetic_energy": "Sr 93%"}, {"frequency_cm-1": 535, "symmetry": "E′ (⊥ c)", "relative_intensity": 75, "raman_active": true, "kinetic_energy": "H 99%", "motion": "stretches Sr–H"}, {"frequency_cm-1": 552, "symmetry": "A″ (∥ c)", "relative_intensity": 72, "raman_active": false, "kinetic_energy": "H 99%", "motion": "stretches Sr–H"}, {"frequency_cm-1": 577, "symmetry": "E″", "relative_intensity": null, "raman_active": true, "kinetic_energy": "H 100%", "motion": "stretches Sr–H"}, {"frequency_cm-1": 660, "symmetry": "A′", "relative_intensity": null, "raman_active": true, "kinetic_energy": "H 99%", "motion": "stretches Sr–H"}, {"frequency_cm-1": 673, "symmetry": "A′", "relative_intensity": null, "raman_active": true, "kinetic_energy": "H 99%", "motion": "stretches Sr–H"}, {"frequency_cm-1": 696, "symmetry": "E′ (⊥ c)", "relative_intensity": 100, "raman_active": true, "kinetic_energy": "H 99%", "motion": "stretches Sr–H"}, {"frequency_cm-1": 742, "symmetry": "A′", "relative_intensity": null, "raman_active": true, "kinetic_energy": "H 100%", "motion": "stretches Sr–H"}, {"frequency_cm-1": 755, "symmetry": "E″", "relative_intensity": null, "raman_active": true, "kinetic_energy": "H 100%", "motion": "stretches Sr–H"}, {"frequency_cm-1": 761, "symmetry": "A″ (∥ c)", "relative_intensity": 24, "raman_active": false, "kinetic_energy": "H 100%", "motion": "stretches Sr–H"}, {"frequency_cm-1": 768, "symmetry": "E′ (⊥ c)", "relative_intensity": 38, "raman_active": true, "kinetic_energy": "H 99%", "motion": "stretches Sr–H"}, {"frequency_cm-1": 790, "symmetry": "A′", "relative_intensity": null, "raman_active": true, "kinetic_energy": "H 100%", "motion": "stretches Sr–H"}, {"frequency_cm-1": 815, "symmetry": "E′ (⊥ c)", "relative_intensity": 8, "raman_active": true, "kinetic_energy": "H 100%", "motion": "stretches Sr–H"}, {"frequency_cm-1": 839, "symmetry": "E″", "relative_intensity": null, "raman_active": true, "kinetic_energy": "H 100%", "motion": "stretches Sr–H"}, {"frequency_cm-1": 846, "symmetry": "A′", "relative_intensity": null, "raman_active": true, "kinetic_energy": "H 100%", "motion": "stretches Sr–H"}, {"frequency_cm-1": 847, "symmetry": "A″ (∥ c)", "relative_intensity": 21, "raman_active": false, "kinetic_energy": "H 100%", "motion": "stretches Sr–H"}, {"frequency_cm-1": 848, "symmetry": "E′ (⊥ c)", "relative_intensity": 2, "raman_active": true, "kinetic_energy": "H 100%", "motion": "stretches Sr–H"}, {"frequency_cm-1": 900, "symmetry": "A″ (∥ c)", "relative_intensity": 6, "raman_active": false, "kinetic_energy": "H 100%", "motion": "stretches Sr–H"}, {"frequency_cm-1": 904, "symmetry": "A′", "relative_intensity": null, "raman_active": true, "kinetic_energy": "H 100%", "motion": "stretches Sr–H"}, {"frequency_cm-1": 909, "symmetry": "E″", "relative_intensity": null, "raman_active": true, "kinetic_energy": "H 100%", "motion": "stretches Sr–H"}, {"frequency_cm-1": 914, "symmetry": "E′ (⊥ c)", "relative_intensity": 18, "raman_active": true, "kinetic_energy": "H 100%", "motion": "stretches Sr–H"}, {"frequency_cm-1": 949, "symmetry": "E′ (⊥ c)", "relative_intensity": 9, "raman_active": true, "kinetic_energy": "H 99%", "motion": "stretches Sr–H"}, {"frequency_cm-1": 1008, "symmetry": "A′", "relative_intensity": null, "raman_active": true, "kinetic_energy": "H 100%", "motion": "stretches Sr–H"}, {"frequency_cm-1": 1024, "symmetry": "E′ (⊥ c)", "relative_intensity": 10, "raman_active": true, "kinetic_energy": "H 100%", "motion": "stretches Sr–H"}, {"frequency_cm-1": 1068, "symmetry": "A′", "relative_intensity": null, "raman_active": true, "kinetic_energy": "H 100%", "motion": "stretches Sr–H"}]}, "structure": {"cell": {"a": 10.047, "c": 4.003}, "sites": [["Sr", "1a", 0, 0, 0], ["Sr", "3j", 0.4079, 0.1001, 0], ["Sr", "3k", 0.1098, 0.7169, 0.5], ["H", "3j", 0.121, 0.2746, 0], ["H", "3j", 0.4236, 0.3622, 0], ["H", "3k", 0.0501, 0.4396, 0.5], ["H", "3k", 0.2135, 0.1088, 0.5], ["Br", "1c", "1/3", "2/3", 0], ["Br", "1f", "2/3", "1/3", 0.5]], "relaxed_in": "r²SCAN", "starting_structure": "a calculated one from the Materials Project"}, "ground_state": {"method": "r²SCAN", "program": "dft", "energy_above_hull_meV_per_atom": 0, "magnetic_order": "none"}, "notes_on_the_results": {"notes": ["The Born charges, as means over directions and each element's atoms, are 2.10 for Sr, −1.01 for H and −1.28 for Br."]}, "run_times": {"this_property": ["r²SCAN DFPT Γ-point phonons, permittivity and Born charges with their ground state (21 atoms, 54 k-points, further k-points of its own for the field's response): 44 s on 16 vCPUs (AMD EPYC)."]}}